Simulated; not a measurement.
{"formula": "PrPt", "space_group": "Pnma", "property": "relaxed structure and ground state", "method": {"name": "SCAN", "program": "VASP 6.6.1", "in_general": "The crystal is relaxed with density functional theory in VASP, a plane-wave PAW code, using SCAN, a meta-GGA functional, with spin. DFT starts from a learned potential's guess (PET-MAD or PET-OMat) where that lies near the starting structure, and from the starting structure too where the guess goes far. A few collinear magnetic orders are tried wherever a moment survives, and the relaxation keeps the starting symmetry unless such an order lowers it. All this is at 0 K, for perfectly ordered crystals, without zero-point energy, spin–orbit coupling, a Hubbard U or long-range dispersion forces. VASP gives the energies, forces and stresses, and our own optimiser moves the atoms and the cell, with the stress corrected for the finite cutoff.", "caveats": ["Holding 4f in the core can leave false steps in formation energy against La and Lu, which keep it in the valence. We haven't measured them in SCAN. A frozen 4f shell overstates the lanthanides' contraction. In our r²SCAN tests against measured cells, insulators' volumes were typically 2% too large with Pr or Nd and 1 to 2% too small with Dy to Tm, against 0.5% too large with Y, La or Lu.", "Our PAW files hold the 4f electrons of Pr in the core, as those of a trivalent ion, so its 4f moments and levels are left out unless a method treats that shell by name."]}, "notes": ["Pr is calculated as trivalent, with its 4f electrons held in the core, so their moment and levels are left out.", "Holding 4f in the core can leave false steps in formation energy against La and Lu, which keep it in the valence. We haven't measured them in SCAN. A frozen 4f shell overstates the lanthanides' contraction. In our r²SCAN tests against measured cells, insulators' volumes were typically 2% too large with Pr or Nd and 1 to 2% too small with Dy to Tm, against 0.5% too large with Y, La or Lu."], "structure": {"cell": {"a": 7.437, "b": 4.552, "c": 5.703}, "sites": [["Pr", "4c", 0.1824, 0.25, 0.1373], ["Pt", "4c", 0.0441, 0.25, 0.651]], "relaxed_in": "SCAN", "starting_structure": "a calculated one from the Materials Project", "before_relaxation": {"space_group": "Pnma", "cell": {"a": 7.418, "b": 4.619, "c": 5.744}, "sites": [["Pr", "4c", 0.1831, 0.25, 0.1381], ["Pt", "4c", 0.0444, 0.25, 0.6525]]}}, "values": {"volume_Å3_per_atom": 24.13, "density_g_per_cm3": 11.56, "formation_energy_eV_per_atom": -1.334, "band_gap_eV": 0.0, "magnetic_order_without_4f_moments": "none"}, "notes_on_the_results": {"notes": ["Relaxed PrPt: space group Pnma, 8 atoms in the primitive cell, 24.13 Å³ per atom, 11.56 g/cm³", "Neighbours: Pr has 7 Pt at 2.96 to 3.15 Å and 8 Pr (4 at 3.78, 2 at 3.87 and 2 at 3.93 Å). Pt has 2 Pt at 2.93 Å and 7 Pr at 2.96 to 3.15 Å.", "Formation energy: −1.334 eV per atom, from double hcp Pr (space group P6_3/mmc) and fcc Pt (space group Fm-3m, ferromagnetic in SCAN, unlike the real metal).", "Magnetism: no moments. No lower state came from starting with parallel spins. Pr's 4f moment is left out, since its 4f electrons are held in the core.", "Band gap (SCAN): none, so it is a metal. The density of states at the Fermi level, averaged over about 0.1 eV, is 0.51 per eV per atom."]}, "run_times": {"this_calculation": ["VASP, SCAN single point, 3 runs (8 atoms, light settings): from 2.0 min (120 k-points) to 5.5 min (120 k-points, spin-polarised) on 4 vCPUs (AMD EPYC), summing to 10 min.", "VASP, SCAN single point (8 atoms, 240 k-points): 2.2 min on 16 vCPUs (AMD EPYC).", "The learned potential PET-OMat, finite-difference Hessian to precondition DFT's relaxation, 2 runs (8 atoms): 9 to 11 s each on 4 vCPUs.", "VASP, SCAN relaxation, 2 runs (8 atoms): 4.1 min (96 k-points, 6 steps) and 5.6 min (240 k-points, 3 steps) on 16 vCPUs.", "VASP, SCAN single point with band energies (8 atoms, 240 k-points, bands at 138 k-points): 3.9 min on 16 vCPUs (Intel Xeon).", "Together these used 4.9 vCPU-hours."]}}